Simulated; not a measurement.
{"formula": "Mn2Ir6B", "space_group": "Fm-3m", "property": "orbital make-up of the electronic states", "method": {"name": "r²SCAN, with Löwdin's projections of the states", "program": "our DFT code", "known_error": "In our tests on 61 crystals, our DFT code and VASP agreed within 0.05 eV on a centre and 1 point on a share nine times in ten, but another choice of orbitals often changes a share by 10 to 60% of itself, and typically moves a centre by 0.1 eV, or by 0.3 for an early metal's d and 0.7 for a metal's p."}, "notes": ["Our DFT code projects the states on free atoms' orbitals, made orthogonal by Löwdin's method, and our own script averages over energy, so counts and shares are approximate.", "A shell's centre is the mean energy of the middle 80% of its filled states, over all its element's atoms, and its marks are the means around their 10% and 90% points. Its count includes its share of the bonds, so a formally empty shell has one too.", "Energies are from the Fermi level, and states are counted down to −12 eV, or −17 for B 2p. A shell may have gaps between its marks, so its centre is a mean and needn't be a level. Weight in a distant band can pull a mark far out, and the centre too.", "Densities of states are of both spins, and are converged to about 5%, except beside narrow peaks and in dips. Those at the Fermi level are averaged over about 0.1 eV, so beside a steep edge they take in its tail.", "The rest of the states lies in shells that aren't named, such as most elements' outer s, or in no orbital, as between the atoms. Most metals' empty p shells aren't projected on, so their neighbours' counts and shares take in part of that weight.", "These states are calculated without spin–orbit coupling, which would split Ir 5d.", "The remaining notes are on the crystal's structure and ground state.", "r²SCAN can give a metal moments that are too large, or that the real one lacks, and can choose the wrong order."], "structure": {"cell": {"a": 7.885}, "sites": [["Mn", "8c", 0.25, 0.25, 0.25], ["Ir", "24e", 0.2603, 0, 0], ["B", "4a", 0, 0, 0]], "relaxed_in": "r²SCAN", "starting_structure": "a calculated one from the Alexandria database"}, "values": {"filled_shells": {"Mn 3d": {"electrons_per_atom": 5.5, "centre_eV": -2.76, "lower_mark_eV": -4.9, "upper_mark_eV": -0.8}, "Ir 5d": {"electrons_per_atom": 7.9, "centre_eV": -3.38, "lower_mark_eV": -6.2, "upper_mark_eV": -0.7}, "B 2p": {"electrons_per_atom": 2.6, "centre_eV": -5.88, "lower_mark_eV": -8.1, "upper_mark_eV": -1.9}}, "states_at_the_fermi_level_per_eV_per_atom": 0.68, "mean_states_per_eV_per_atom_in_ranges_from_the_fermi_level": {"−1.5 to 0 eV": 1.03, "−0.3 to 0 eV": 0.85, "0 to 0.3 eV": 0.56, "0 to 1.5 eV": 0.51}, "shares_at_the_fermi_level_percent": {"Ir 5d": 70, "Mn 3d": 15, "B 2p": 3, "the rest": 11}, "states_at_the_fermi_level_per_eV_per_atom_of_its_element": {"Mn 3d": 0.47, "Ir 5d": 0.72, "B 2p": 0.18}}, "ground_state": {"method": "r²SCAN", "program": "our DFT code", "energy_above_hull_meV_per_atom": 35, "magnetic_order": "antiferromagnetic"}, "notes_on_the_results": {"notes": ["Within 1.5 eV of the Fermi level the density of states, per eV and atom and averaged over about 0.1 eV, is highest (1.34) at −0.65 eV. Within 1.5 eV of the Fermi level it is lowest (0.19) at the upper end of that range."]}, "run_times": {"this_property": ["Our DFT code, r²SCAN single point with density of states (18 atoms, 245 k-points, 1,296-point k-mesh for the density of states, spin-polarised): 1.8 min on 16 vCPUs (AMD EPYC)."]}}